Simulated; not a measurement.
{"formula": "Y6Bi2SbTe3", "space_group": "C2/m", "property": "plasma frequency and Fermi velocity", "method": {"name": "r²SCAN+rVV10", "program": "The DFT code and BoltzTraP2 26.3.1", "known_error": "In our tests on 28 metals, its plasma frequencies missed the measured ones by 13% in the median and were mostly too high, most of all in the magnets Fe and FeSn, at 1.7 and 2.6 times the measured."}, "notes": ["BoltzTraP2 interpolated the bands from 10969 irreducible k-points. The sums over the Fermi surface are at 300 K, without spin–orbit coupling. The plasma frequency is Drude's, unscreened. All electrons are taken to have one mean free path λ, which isn't calculated. Correlations that make electrons heavier are left out."], "structure": {"cell": {"a": 19.094, "b": 4.386, "c": 8.767, "beta": 102.92}, "sites": [["Y", "4i", 0.163, 0, 0.0829], ["Y", "4i", 0.1671, 0, 0.5818], ["Y", "4i", 0.5001, 0, 0.2408], ["Bi", "4i", 0.3335, 0, 0.6665], ["Sb", "2a", 0, 0, 0], ["Te", "2c", 0, 0, 0.5], ["Te", "4i", 0.3321, 0, 0.1663]], "relaxed_in": "r²SCAN+rVV10", "starting_structure": "a calculated one from the Alexandria database"}, "values": {"plasma_frequency_eV": 3.99, "rms_fermi_velocity_1e5_m_per_s": 6.85, "resistivity_times_mean_free_path_1e-16_ohm_m2": 22.0, "lowest_plasma_frequency_eV": 3.73, "highest_plasma_frequency_eV": 4.32, "resistivity_times_mean_free_path_along_best_axis_1e-16_ohm_m2": 19.3, "resistivity_times_mean_free_path_along_worst_axis_1e-16_ohm_m2": 24.3}, "ground_state": {"method": "r²SCAN+rVV10", "program": "dft", "energy_above_hull_meV_per_atom": 6, "magnetic_order": "none"}, "notes_on_the_results": {"notes": ["The plasma frequency is 4.32 eV along a, 3.89 along b and 3.73 normal to the ab plane, with a root mean square of 3.99. On their own k-mesh, these sums have 0.39 states per eV and atom at the Fermi level.", "The resistivity times λ is 19.3 × 10⁻¹⁶ Ω m² at 3° from a, 23.1 along b and 24.3 at 3° from the normal to the ab plane, with a harmonic mean of 22.0."]}, "run_times": {"this_property": ["r²SCAN+rVV10 single point with band energies, 19 runs (12 atoms, 144 k-points): from 15 s (bands at 69 k-points) to 97 s (bands at 1,567 k-points) on 16 vCPUs (AMD EPYC), summing to 18 min.", "BoltzTraP2, band interpolation and Boltzmann transport, 4 runs (12 atoms, 5 bands): from 5 s (69 irreducible k-points) to 12 s (1,171 irreducible k-points) on 4 vCPUs (AMD EPYC), summing to 30 s.", "BoltzTraP2, band interpolation and Boltzmann transport, 2 runs (12 atoms, 5 bands): 49 s (4,057 irreducible k-points) and 6.9 min (10,969 irreducible k-points) on 32 vCPUs (AMD EPYC).", "Together these used 8.9 vCPU-hours."]}}